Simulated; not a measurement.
{"formula": "Ca3P4", "space_group": "Fdd2", "property": "Seebeck coefficient against doping and temperature", "of": {"carriers": "holes"}, "method": {"name": "Boltzmann equation at a constant relaxation time, on r²SCAN's bands with spin–orbit coupling", "program": "The DFT code and BoltzTraP2 26.3.1", "known_error": "In our only tests with gaps over 1 eV in r²SCAN, on three oxides and TiCoSb, whose gaps reach 2.2 eV, it fell short of all 14 measured coefficients, typically by a third. Our checks add no k-points between the lines that a note describes, so a value can occasionally be off by several times what they show, above all where many bands cross near an edge, as in a supercell."}, "notes": ["Each mass is that of one parabolic band with as many holes and the same conductivity or Seebeck coefficient. Those are of the holes alone, and count the undoped crystal's own among them.", "The values without an axis are for grains of all orientations side by side.", "While one sign of carrier conducts, the coefficient depends on how the relaxation time changes with energy, and not on its length. The second set of values has scattering in proportion to the density of states, which in doped crystals missed measurements by more, nearly always falling short, and sometimes had the wrong sign.", "Doping only moves the Fermi level in the static crystal's bands, which is crude at 10²¹ per cm³. Phonon drag and polarons are left out, and whether the crystal can be so doped or so heated isn't calculated."], "caution": "Some of these results are doubtful; see the notes after them.", "structure": {"cell": {"a": 13.7, "b": 16.463, "c": 5.55}, "sites": [["Ca", "8a", 0, 0, 0], ["Ca", "16b", 0, 0.168, 0.481], ["P", "16b", 0.0833, 0.4991, -0.0003], ["P", "16b", 0.088, 0.3283, 0.4908]], "relaxed_in": "r²SCAN", "starting_structure": "a guess, made by putting other elements into another crystal's structure, and relaxing or resizing it with learned potentials"}, "values": {"net_doping_per_cm3": [1e+18, 1e+19, 1e+20, 1e+21], "seebeck_coefficient_microvolt_per_K": {"300 K": [670, 472, 276, 88], "600 K": [733, 535, 337, 143], "900 K": [182, 559, 375, 180]}, "seebeck_coefficient_with_scattering_by_density_of_states_microvolt_per_K": {"300 K": [630, 433, 244, 88], "600 K": [714, 517, 320, 128], "900 K": [-142, 520, 353, 156]}, "seebeck_coefficient_by_axis_microvolt_per_K": {"a": {"300 K": [675, 477, 282, 100], "600 K": [755, 557, 360, 171], "900 K": [454, 592, 401, 206]}, "b": {"300 K": [653, 455, 258, 79], "600 K": [720, 523, 325, 135], "900 K": [-89, 534, 362, 168]}, "c": {"300 K": [677, 479, 282, 85], "600 K": [727, 529, 330, 130], "900 K": [213, 550, 364, 167]}}, "conductivity_over_relaxation_time_1e18_per_ohm_m_s": {"300 K": [0.015, 0.15, 1.5, 13], "600 K": [0.013, 0.13, 1.3, 11], "900 K": [0.022, 0.11, 1.1, 10]}, "conductivity_over_relaxation_time_by_axis_1e18_per_ohm_m_s": {"a": {"300 K": [0.011, 0.11, 1.1, 10], "600 K": [0.01, 0.1, 1.0, 10], "900 K": [0.016, 0.1, 1.0, 10]}, "b": {"300 K": [0.012, 0.12, 1.1, 8.5], "600 K": [0.0089, 0.089, 0.88, 7.5], "900 K": [0.02, 0.076, 0.74, 6.6]}, "c": {"300 K": [0.022, 0.22, 2.2, 20], "600 K": [0.019, 0.19, 1.9, 17], "900 K": [0.03, 0.16, 1.6, 14]}}, "undoped_seebeck_coefficient_microvolt_per_K": {"600 K": -511, "900 K": -347}, "undoped_seebeck_coefficient_with_scattering_by_density_of_states_microvolt_per_K": {"600 K": -783, "900 K": -516}, "undoped_seebeck_coefficient_by_axis_microvolt_per_K": {"a": {"600 K": -218, "900 K": null}, "b": {"600 K": -728, "900 K": -522}, "c": {"600 K": -442, "900 K": -319}}, "undoped_conductivity_over_relaxation_time_1e18_per_ohm_m_s": {"600 K": 0.00045, "900 K": 0.024}, "undoped_conductivity_over_relaxation_time_by_axis_1e18_per_ohm_m_s": {"a": {"600 K": 0.00024, "900 K": 0.013}, "b": {"600 K": 0.00051, "900 K": 0.028}, "c": {"600 K": 0.0006, "900 K": 0.032}}, "undoped_carriers_of_each_sign_per_cm3": {"600 K": 8900000000000000.0, "900 K": 5.5e+17}, "fermi_level_below_the_valence_band_top_eV": {"300 K": [-0.14, -0.08, -0.01, 0.08], "600 K": [-0.33, -0.21, -0.09, 0.06], "900 K": [-0.52, -0.36, -0.18, 0.03]}, "conductivity_mass_in_electron_masses": {"300 K": [1.9, 1.9, 1.9, 2.2], "600 K": [2.2, 2.2, 2.2, 2.5], "900 K": [2.5, 2.5, 2.5, 2.7]}, "seebeck_mass_in_electron_masses": {"300 K": [3.9, 3.9, 3.9, 3.1], "600 K": [3.2, 3.2, 3.2, 2.9], "900 K": [2.9, 2.9, 2.9, 2.7]}, "highest_power_factor_over_relaxation_time_1e10_W_per_m_K2_s": {"300 K": 15, "600 K": 25, "900 K": 34}, "doping_at_that_power_factor_per_cm3": {"300 K": 4e+20, "600 K": 7e+20, "900 K": 1e+21}, "seebeck_coefficient_at_that_power_factor_microvolt_per_K": {"300 K": 171, "600 K": 177, "900 K": 180}, "gap_of_these_bands_eV": 1.09}, "ground_state": {"method": "r²SCAN", "program": "dft", "energy_above_hull_meV_per_atom": 25, "magnetic_order": "none"}, "notes_on_the_results": {"notes": ["The undoped crystal's own electrons and holes change the coefficient by 10 μV/K or more up to 10¹⁹ per cm³ at 900 K, and the second set's often at heavier doping and lower temperature too. Those values hang on the gap, and on giving electrons and holes the same relaxation time. r²SCAN usually makes a gap too narrow. HSE06 gives these bands a gap of 1.47 eV.", "The bands have a gap of 1.09 eV, against a gap of 1.09 eV without spin–orbit coupling.", "Within 0.3 eV of their top, the valence bands have maxima at a point near k = (0, 0, 0.47) (2 valleys) and at a point near k = (0.03, 0, 0.5) (2 valleys, 0.25 eV lower). Here k is in the reciprocal axes of the conventional cell. Valleys with a barrier of under 15 meV between them count as one. Where two bands cross, the interpolation can make the crossing look like a valley.", "The sums count the calculated bands' states within 1.2 eV of the band edges, with BoltzTraP2's limit on the Fermi function's argument (fd._FD_XMAX) set to 60. For the second set, our script finds the mean squared velocity at each energy in bins of 0.005 meV, on up to eight randomly shifted k-meshes.", "BoltzTraP2 interpolated the bands from 1,010 k-points that symmetry leaves distinct, and misses further points near the edges by about 1 meV. The crystal's lattice planes lie up to 8.2 Å apart, so each k-point near a band edge was put on a line of 16 across the zone, at right angles to those planes. As a check, the sums were repeated with lines of half as many, and with a Fourier series that is smoother from one line to the next, each time with other random shifts. That changes the given tables of Seebeck coefficients and conductivities by 4% or less, with a coefficient's size taken as at least 86 μV/K and at most 500. Any that it changes by over 5%, or doesn't give, is null, as is an axis's coefficient wherever its conductivity is. So is any mass or power factor that rests on one, or itself changes by over 10%, or whose best doping isn't settled.", "The undoped values hang on the gap, and the coefficient above all on the assumption that electrons and holes have the same relaxation time. At 600 K they hold only for a perfect crystal, since a real one's defects can outnumber so few carriers. At 300 K so few carriers cross the gap that they aren't given.", "The highest power factor is sought among the dopings of 10¹⁷ to 10²¹ per cm³ that give the coefficient the carriers' own sign, and leave the Fermi level within 0.5 eV of the gap. At 900 K it is still rising at one of those limits.", "The remaining notes are on the crystal's structure and ground state.", "At its size, the gap in r²SCAN is typically 20 to 40% too narrow, by our tests, and can be under half the real one."]}, "run_times": {"this_property": ["r²SCAN+SOC single point with band energies, 4 runs (14 atoms, 32 k-points): from 13 s (bands at 11 k-points) to 2.1 min (bands at 189 k-points) on 16 vCPUs (Intel Xeon), summing to 4.0 min.", "r²SCAN+SOC single point with band energies, 3 runs (14 atoms, 32 k-points, bands at 226 k-points): 3.9 to 4.9 min each on 16 vCPUs (Intel Xeon), summing to 13 min.", "BoltzTraP2, band interpolation and Boltzmann transport, 3 runs (14 atoms, 20 bands): from 32 s (1,010 irreducible k-points) to 55 s (759 irreducible k-points) on 4 vCPUs (AMD EPYC), summing to 2.3 min.", "BoltzTraP2, band interpolation and search for valleys (14 atoms, 20 bands, 338 irreducible k-points): 10 s on 4 vCPUs (AMD EPYC).", "Together these used 4.6 vCPU-hours."]}}